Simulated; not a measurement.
{"formula": "Nb4N5", "space_group": "I4/m", "property": "shifts of the vibrations at Γ with pressure", "method": {"name": "harmonic modes at Γ, from force constants by perturbation theory in r²SCAN, in cells with 2% less and more volume, with the shape and atoms relaxed", "program": "The DFT code, with our own scripts for the modes and their slopes", "known_error": "In our only test on a metal, Sb, the slope was nearly twice the measured one, while in 14 insulators without moments, half of 62 measured slopes, all under 10 cm⁻¹ per GPa, were met within 0.4."}, "notes": ["A Grüneisen parameter is −d ln ν/d ln V, and a slope is that times the frequency over the bulk modulus, both at zero pressure and 0 K.", "In our tests, two codes' Grüneisen parameters differed by up to 0.15 for lines above 170 cm⁻¹, and mostly by up to 0.4 for those from 90 to 150, and none under 90 was compared. For a line near 90 cm⁻¹ that pressure softens fast, they were −5.9 and −4.4.", "In our tests on 20 non-magnetic metals in r²SCAN, 1.5 times the k-points along each axis changed the highest line's Grüneisen parameter by 3% or less in 18, and by 10 and 14% in the other two.", "The k-points can move a metal's low modes far: in our tests a denser mesh raised one by half in one metal, and made a large imaginary one real in another."], "caution": "Some of these results are doubtful; see the notes after them.", "values": {"highest_mode_slope_cm-1_per_GPa": 4.0, "highest_mode_gruneisen_parameter": 1.78, "least_gruneisen_parameter_of_modes_from_50_cm-1": -0.09, "modes": [{"frequency_cm-1": 125, "symmetry": "Bg", "allowed_in": "Raman", "gruneisen_parameter": 4.9, "slope_cm-1_per_GPa": 2.2, "kinetic_energy_and_motion": "Nb 99%"}, {"frequency_cm-1": 149, "symmetry": "Eu", "allowed_in": "infrared", "gruneisen_parameter": 2.9, "slope_cm-1_per_GPa": 1.5, "kinetic_energy_and_motion": "Nb 96%"}, {"frequency_cm-1": 186, "symmetry": "Eg", "allowed_in": "Raman", "gruneisen_parameter": 1.83, "slope_cm-1_per_GPa": 1.2, "kinetic_energy_and_motion": "Nb 97%"}, {"frequency_cm-1": 194, "symmetry": "Bu", "allowed_in": "neither Raman nor infrared", "gruneisen_parameter": 1.58, "slope_cm-1_per_GPa": 1.1, "kinetic_energy_and_motion": "Nb 98%"}, {"frequency_cm-1": 228, "symmetry": "Bg", "allowed_in": "Raman", "gruneisen_parameter": 1.73, "slope_cm-1_per_GPa": 1.4, "kinetic_energy_and_motion": "Nb 89%"}, {"frequency_cm-1": 235, "symmetry": "Ag", "allowed_in": "Raman", "gruneisen_parameter": 1.59, "slope_cm-1_per_GPa": 1.3, "kinetic_energy_and_motion": "Nb 100%"}, {"frequency_cm-1": 289, "symmetry": "Ag", "allowed_in": "Raman", "gruneisen_parameter": 1.75, "slope_cm-1_per_GPa": 1.8, "kinetic_energy_and_motion": "Nb 99%"}, {"frequency_cm-1": 392, "symmetry": "Au", "allowed_in": "infrared", "gruneisen_parameter": -0.09, "slope_cm-1_per_GPa": -0.1, "kinetic_energy_and_motion": "N 97%"}, {"frequency_cm-1": 421, "symmetry": "Bg", "allowed_in": "Raman", "gruneisen_parameter": 1.05, "slope_cm-1_per_GPa": 1.5, "kinetic_energy_and_motion": "N 90%"}, {"frequency_cm-1": 435, "symmetry": "Eu", "allowed_in": "infrared", "gruneisen_parameter": 1.47, "slope_cm-1_per_GPa": 2.2, "kinetic_energy_and_motion": "N 89%"}, {"frequency_cm-1": 489, "symmetry": "Ag", "allowed_in": "Raman", "gruneisen_parameter": 1.07, "slope_cm-1_per_GPa": 1.8, "kinetic_energy_and_motion": "N 99%"}, {"frequency_cm-1": 529, "symmetry": "Eg", "allowed_in": "Raman", "gruneisen_parameter": 2.1, "slope_cm-1_per_GPa": 3.9, "kinetic_energy_and_motion": "N 97%; stretches Nb–N"}, {"frequency_cm-1": 543, "symmetry": "Bu", "allowed_in": "neither Raman nor infrared", "gruneisen_parameter": 1.84, "slope_cm-1_per_GPa": 3.5, "kinetic_energy_and_motion": "N 98%; stretches Nb–N"}, {"frequency_cm-1": 546, "symmetry": "Au", "allowed_in": "infrared", "gruneisen_parameter": 2.36, "slope_cm-1_per_GPa": 4.5, "kinetic_energy_and_motion": "N 87%; stretches Nb–N"}, {"frequency_cm-1": 547, "symmetry": "Eu", "allowed_in": "infrared", "gruneisen_parameter": 1.93, "slope_cm-1_per_GPa": 3.7, "kinetic_energy_and_motion": "N 94%; stretches Nb–N"}, {"frequency_cm-1": 563, "symmetry": "Bg", "allowed_in": "Raman", "gruneisen_parameter": 2.06, "slope_cm-1_per_GPa": 4.0, "kinetic_energy_and_motion": "N 98%; stretches Nb–N"}, {"frequency_cm-1": 609, "symmetry": "Ag", "allowed_in": "Raman", "gruneisen_parameter": 1.64, "slope_cm-1_per_GPa": 3.5, "kinetic_energy_and_motion": "N 100%; stretches Nb–N"}, {"frequency_cm-1": 650, "symmetry": "Eu", "allowed_in": "infrared", "gruneisen_parameter": 1.78, "slope_cm-1_per_GPa": 4.0, "kinetic_energy_and_motion": "N 97%; stretches Nb–N"}], "bulk_modulus_GPa": 287, "percent_change_of_axes_for_1_percent_of_volume": {"a": 0.37, "c": 0.26}}, "structure": {"cell": {"a": 6.879, "c": 4.28}, "sites": [["Nb", "8h", 0.1051, 0.2837, 0], ["N", "2a", 0, 0, 0], ["N", "8h", 0.1921, 0.5927, 0]], "relaxed_in": "r²SCAN", "starting_structure": "a measured one from the Crystallography Open Database"}, "ground_state": {"method": "r²SCAN", "program": "dft", "energy_above_hull_meV_per_atom": 26, "magnetic_order": "none"}, "notes_on_the_results": {"notes": ["If it's really a metal, free electrons largely hide the infrared lines.", "A separate calculation of its harmonic spectrum, by frozen waves, found no imaginary mode at its own wavevectors."]}, "run_times": {"this_property": ["r²SCAN relaxation in a fixed cell, 3 runs (9 atoms, 864 k-points): from 19 s (1 step) to 56 s (5 steps) on 4 vCPUs (Intel Xeon), summing to 1.7 min.", "r²SCAN relaxation in a fixed cell, 2 runs (9 atoms, 864 k-points): 9 s (3 steps) and 10 s (2 steps) on 16 vCPUs (AMD EPYC).", "r²SCAN DFPT Γ-point phonons with their ground state, 3 runs (9 atoms, 864 k-points): 6.3 to 7.1 min each on 16 vCPUs (AMD EPYC), summing to 20 min.", "Together these used 5.6 vCPU-hours."]}}